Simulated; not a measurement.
{"series": "Permittivity and gap: anatase TiO₂ with 1 Be for Ti and 2 M for Ti in 8 formula units, in the lowest arrangement found, stress-free", "what_changes": "M", "about": "These values are gathered from the members' own records, and the series may have further members that aren't given here. A pair of members is compared in the methods that have both. The methods disagree on it if two put it in opposite orders, each by more than any stated margin, and it's otherwise too close to tell if one is within that margin. Signs are counted likewise. A percentage is null where the mean size is within the margin. Agreement between methods doesn't show that they're right.", "quantities": [{"quantity": "1000 over the mean static permittivity", "methods_and_checks": ["DFT in VASP at 0 K, in small ordered cells, from structures that the learned potential PET-MAD proposed. Each functional has its own relaxations. A ferroelectric cell's permittivity is that of one frozen domain. So a dopant or strain that makes it more polar can lower it here, and yet raise it at room temperature, by bringing the Curie point nearer. No such permittivity has a check against measurements. Of the checks against measurements that bear on such cells, r²SCAN+rVV10 passed 1 and missed 3, as the members' records say. It missed the check of changes with doping and alloying. A doped cell is one arrangement in one shape of cell, either of which can decide the sign of a change."], "members": [{"member": "Sb", "note": "By formal charges, its ions' shifts give a polarisation in µC/cm² of 15.4 in r²SCAN+rVV10, 15.3 in PBEsol and 15.1 in the LDA.", "r²SCAN+rVV10": 38.2, "PBEsol": 34.2, "LDA": 41.7}, {"member": "Ta", "note": "As the cell repeats, its added Ta and Be atoms form endless sheets of sites under 4 Å apart. By formal charges, its ions' shifts give a polarisation in µC/cm² of 10.2 in r²SCAN+rVV10, 9.8 in PBEsol and 9.3 in the LDA. Its own record lists a doubt.", "r²SCAN+rVV10": 26.8, "PBEsol": 24.2, "LDA": 28.8}], "agreement": {"margin": 0.5, "all methods": {"on_each_member's_sign": {"agree": 2, "disagree": 0}, "on_each_pair's_order": {"agree": 1, "disagree": 0}}, "PBEsol against r²SCAN+rVV10": {"on_each_member's_sign": {"agree": 2, "disagree": 0}, "on_each_pair's_order": {"agree": 1, "disagree": 0}, "mean_difference": -3.3, "mean_absolute_difference_as_percent_of_the_mean_size": 10.2, "mean_absolute_difference_in_changes_between_members_as_percent_of_their_mean_size": 12.3}, "LDA against r²SCAN+rVV10": {"on_each_member's_sign": {"agree": 2, "disagree": 0}, "on_each_pair's_order": {"agree": 1, "disagree": 0}, "mean_difference": 2.75, "mean_absolute_difference_as_percent_of_the_mean_size": 8.5, "mean_absolute_difference_in_changes_between_members_as_percent_of_their_mean_size": 13.2}}}, {"quantity": "the permittivity between fields of ±1 MV/cm along the most polarisable axis", "methods_and_checks": ["DFT in VASP at 0 K, in small ordered cells, from structures that the learned potential PET-MAD proposed. Each functional has its own relaxations. Of the checks against measurements that bear on such cells, r²SCAN+rVV10 passed none and missed 1, as the members' records say. A doped cell is one arrangement in one shape of cell, either of which can decide the sign of a change."], "members": [{"member": "Sb", "r²SCAN+rVV10": 38.8, "PBEsol": 45.1, "LDA": 33.9}, {"member": "Ta", "note": "As the cell repeats, its added Ta and Be atoms form endless sheets of sites under 4 Å apart. Its own record lists a doubt.", "r²SCAN+rVV10": 48.3, "PBEsol": 54.3, "LDA": 43.9}], "agreement": {"margin": 1.3, "all methods": {"on_each_member's_sign": {"agree": 2, "disagree": 0}, "on_each_pair's_order": {"agree": 1, "disagree": 0}}, "PBEsol against r²SCAN+rVV10": {"on_each_member's_sign": {"agree": 2, "disagree": 0}, "on_each_pair's_order": {"agree": 1, "disagree": 0}, "mean_difference": 6.15, "mean_absolute_difference_as_percent_of_the_mean_size": 14.1, "mean_absolute_difference_in_changes_between_members_as_percent_of_their_mean_size": 3.2}, "LDA against r²SCAN+rVV10": {"on_each_member's_sign": {"agree": 2, "disagree": 0}, "on_each_pair's_order": {"agree": 1, "disagree": 0}, "mean_difference": -4.65, "mean_absolute_difference_as_percent_of_the_mean_size": 10.7, "mean_absolute_difference_in_changes_between_members_as_percent_of_their_mean_size": 5.3}}}, {"quantity": "the gap, in eV", "methods_and_checks": ["DFT in VASP at 0 K, in small ordered cells, from structures that the learned potential PET-MAD proposed. Each functional has its own relaxations, but for the hybrids and any G₀W₀, which are on the r²SCAN+rVV10 structures. Of the checks against measurements that bear on such cells, HSE06 passed 1 and missed none, as the members' records say. A doped cell is one arrangement in one shape of cell, either of which can decide the sign of a change."], "members": [{"member": "Sb", "r²SCAN+rVV10": 2.66, "PBEsol": 2.31, "LDA": 2.26, "HSE06": 3.84, "dielectric-dependent hybrid": 4.02}, {"member": "Ta", "note": "As the cell repeats, its added Ta and Be atoms form endless sheets of sites under 4 Å apart. Its own record lists a doubt.", "r²SCAN+rVV10": 2.65, "PBEsol": 2.24, "LDA": 2.25, "HSE06": 3.8, "dielectric-dependent hybrid": 3.82}], "agreement": {"margin": 0.02, "all methods": {"on_each_member's_sign": {"agree": 2, "disagree": 0}, "on_each_pair's_order": {"agree": 0, "disagree": 0, "too_close_to_tell": 1}}, "PBEsol against r²SCAN+rVV10": {"on_each_member's_sign": {"agree": 2, "disagree": 0}, "on_each_pair's_order": {"agree": 0, "disagree": 0, "too_close_to_tell": 1}, "mean_difference": -0.38, "mean_absolute_difference_as_percent_of_the_mean_size": 14.3, "mean_absolute_difference_in_changes_between_members_as_percent_of_their_mean_size": null}, "LDA against r²SCAN+rVV10": {"on_each_member's_sign": {"agree": 2, "disagree": 0}, "on_each_pair's_order": {"agree": 0, "disagree": 0, "too_close_to_tell": 1}, "mean_difference": -0.4, "mean_absolute_difference_as_percent_of_the_mean_size": 15.1, "mean_absolute_difference_in_changes_between_members_as_percent_of_their_mean_size": null}, "HSE06 against r²SCAN+rVV10": {"on_each_member's_sign": {"agree": 2, "disagree": 0}, "on_each_pair's_order": {"agree": 0, "disagree": 0, "too_close_to_tell": 1}, "mean_difference": 1.16, "mean_absolute_difference_as_percent_of_the_mean_size": 43.9, "mean_absolute_difference_in_changes_between_members_as_percent_of_their_mean_size": null}, "dielectric-dependent hybrid against r²SCAN+rVV10": {"on_each_member's_sign": {"agree": 2, "disagree": 0}, "on_each_pair's_order": {"agree": 0, "disagree": 0, "too_close_to_tell": 1}, "mean_difference": 1.26, "mean_absolute_difference_as_percent_of_the_mean_size": 47.6, "mean_absolute_difference_in_changes_between_members_as_percent_of_their_mean_size": null}}}]}